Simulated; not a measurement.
{"formula": "Hf2Rh2Ag", "space_group": "P4/mbm", "property": "electric field gradients and quadrupole couplings", "method": {"name": "r²SCAN", "program": "dft", "known_error": "In our tests on 74 crystals, 83 quadrupole couplings of various elements lay typically 10% from the measured ones, and within 25% four times in five, though small ones can be far off."}, "notes": ["The gradients are for atoms at rest. Vzz is the tensor's principal value of largest size. A coupling is the size of eQVzz/h, for the isotope's tabulated quadrupole moment Q (Stone, IAEA, INDC(NDS)-0833, 2021).", "Spin–orbit coupling is left out, which can move the gradients at and beside Hf. In our tests it moved some heavy elements' by next to nothing, and Bi's in Bi₂Se₃ by over half."], "caution": "Some of these results are doubtful; see the notes after them.", "structure": {"cell": {"a": 7.536, "c": 3.138}, "sites": [["Hf", "4g", 0.1603, 0.6603, 0], ["Rh", "4h", 0.3628, 0.8628, 0.5], ["Ag", "2b", 0, 0, 0.5]], "relaxed_in": "r²SCAN", "starting_structure": "a calculated one from the Alexandria database"}, "values": {"sites": {"Hf": {"Vzz_1e21_V_per_m2": 15.9, "asymmetry": 0.43, "Vzz_axis": "at right angles to c", "isotope": "177Hf", "quadrupole_coupling_size_MHz": 1298, "highest_NQR_line_MHz": 273}, "Rh": {"Vzz_1e21_V_per_m2": 5.25, "asymmetry": 0.31}, "Ag": {"Vzz_1e21_V_per_m2": 12.8, "asymmetry": 0.0}}}, "ground_state": {"method": "r²SCAN", "program": "dft", "energy_above_hull_meV_per_atom": 111, "magnetic_order": "none"}, "notes_on_the_results": {"notes": ["At Rh and Ag, a coarser mesh of k-points may change the gradient by up to a quarter, or by 0.04 × 10²¹ V/m² where it is small."]}, "run_times": {"this_property": ["r²SCAN single point with electric field gradients (10 atoms, 2,176 k-points): 41 s on 16 vCPUs (Intel Xeon).", "r²SCAN single point with electric field gradients (10 atoms, 1,078 k-points): 66 s on 4 vCPUs (Intel Xeon).", "Together these used 15 vCPU-minutes."]}}